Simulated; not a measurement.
{"formula": "Cs3Nb2Br9", "space_group": "P6_3/mmc", "property": "magnetic ground state among collinear orders", "method": {"name": "r²SCAN+rVV10", "program": "dft", "known_error": "On insulators without a U in our tests, it told rightly whether a magnet has a net moment or is an antiferromagnet in 124 of 135, missed measured ordered moments by 0.4 μB on average, and gave an order to 9 of 22 that really have none. Its competing phases and elements may have used one too. Put on one zero, their energies agreed within 0.13 meV per atom in nine of ten, but about one magnetic run in fifty ended in another state."}, "notes": ["The moments are spins alone, and a site's is that within a sphere whose radius is about 0.4 of its atom's shortest bond. That holds only a third to three quarters of a 4d or 5d ion's spin.", "A label such as Br1 counts that element's sites, in the structure's order.", "Without a U, the gap in r²SCAN+rVV10 of a compound with moments on an open d shell can be several times too narrow."], "caution": "Some of these results are doubtful; see the notes after them.", "values": {"magnetic_order": "antiferromagnetic", "kind_of_order_is_decided_in_this_method": true, "net_moment_μB_per_formula_unit": 0.0, "site_moments_μB": {"Nb": [0.6, -0.6], "Br1": [0.04, -0.04]}, "list_of_orders": [{"order": "the ground state's order (spins opposed in none of the Nb–Nb pairs at 2.70 Å, 2/3 at 7.70 Å and 1/3 at 7.74 Å)", "energy_meV_per_magnetic_atom": -7.1}, {"order": "spins opposed in none of the Nb–Nb pairs at 2.70 Å, 2/3 at 7.70 Å and 2/3 at 7.74 Å", "energy_meV_per_magnetic_atom": -7.1}, {"order": "parallel spins", "energy_meV_per_magnetic_atom": 0}, {"order": "spins opposed in none of the Nb–Nb pairs at 2.70 Å, none at 7.70 Å and all at 7.74 Å", "energy_meV_per_magnetic_atom": 0.0}, {"order": "spins opposed in all of the Nb–Nb pairs at 2.70 Å, 2/3 at 7.70 Å and 1/3 at 7.74 Å", "energy_meV_per_magnetic_atom": 147}]}, "structure": {"cell": {"a": 7.697, "c": 18.062}, "sites": [["Cs", "2b", 0, 0, 0.25], ["Cs", "4f", "1/3", "2/3", 0.0736], ["Nb", "4f", "1/3", "2/3", 0.6754], ["Br", "6h", 0.493, 0.986, 0.25], ["Br", "12k", 0.1728, 0.3456, 0.5929]], "relaxed_in": "r²SCAN+rVV10", "starting_structure": "a calculated one from the Materials Cloud three-dimensional crystals database, as copied in the data set Massive Atomic Diversity"}, "ground_state": {"method": "r²SCAN+rVV10", "program": "dft", "energy_above_hull_meV_per_atom": 0}, "notes_on_the_results": {"notes": ["By their coarse meshes of k-points, the list's energies can be several meV off.", "Spins are parallel out to 2.70 Å, and opposed in 2/3 of the Nb–Nb pairs at 7.70 Å and in 1/3 at 7.74 Å. The spins form (100) layers 2.2 to 4.4 Å apart, two up and two down.", "This is the lowest state found from ten collinear starts. The list's distances and energies, per Nb, are from rougher runs with fewer k-points, on the structure relaxed from parallel spins. With the full k-points, and relaxed only where that promised a gain, this state lies 7.1 meV per Nb below parallel spins. Relaxing this order promised next to no gain, so its structure is the one to which the parallel start relaxed. The list leaves out further states, from +85 up. In the list, the state at +147 is a metal."]}}